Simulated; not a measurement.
{"formula": "KCr2F12", "space_group": "P-1", "property": "orbital make-up of the electronic states", "method": {"name": "r²SCAN+U+rVV10 (U = 1 eV on Cr), with Löwdin's projections of the states", "program": "our DFT code", "known_error": "In our tests on eleven compounds of Cr to Ni, VASP's U, which acts on other orbitals than our DFT code's, gave the d states 1 to 9 points more of the valence edge, in one made the lowest empty state another band's, and moved the d states' centre up by up to 0.4 eV and the anion's p down by up to 0.6 in the five where those were compared, while another choice of orbitals often changes a share by 10 to 60% of itself."}, "notes": ["Our DFT code projects the states on free atoms' orbitals, made orthogonal by Löwdin's method, and our own script averages over energy, so counts and shares are approximate.", "A shell's centre is the mean energy of the middle 80% of its filled states, over all its element's atoms, and its marks are the means around their 10% and 90% points. Its count includes its share of the bonds, so a formally empty shell has one too.", "What a shell has below the lowest energy that is counted, as in the 2s bands of N, O and F, is left out, so its count can be short.", "Energies are from the Fermi level, and states are counted down to −12 eV, or −17 for K 3p. A shell may have gaps between its marks, so its centre is a mean and needn't be a level. Weight in a distant band can pull a mark far out, and the centre too.", "The U lowers the filled states of the shell that it acts on and raises the empty ones, so these figures depend on its size.", "Densities of states are of both spins, and are converged to about 5%, except beside narrow peaks and in dips. Those at the Fermi level are averaged over about 0.1 eV, so beside a steep edge they take in its tail.", "The empty d shell of K isn't projected on, though those of Ca, Sr and Ba are. So the other atoms' figures take in part of that weight, and can read up to about a fifth higher than they would beside one of those three.", "The rest of the states lies in shells that aren't named, such as most elements' outer s, or in no orbital, as between the atoms. Most metals' empty p shells aren't projected on, so their neighbours' counts and shares take in part of that weight.", "The remaining notes are on the crystal's structure and ground state.", "r²SCAN+U+rVV10 can choose the wrong magnetic order, or give one to a crystal that really has none."], "caution": "The crystal's structure or ground state is in some doubt; see the notes after the results.", "values": {"filled_shells": {"K 3p": {"electrons_per_atom": 6.0, "centre_eV": -10.09, "lower_mark_eV": -10.2, "upper_mark_eV": -10.0}, "Cr 3d": {"electrons_per_atom": 3.6, "centre_eV": -5.25, "lower_mark_eV": -5.9, "upper_mark_eV": -2.8}, "F 2p": {"electrons_per_atom": 5.4, "centre_eV": -3.24, "lower_mark_eV": -5.4, "upper_mark_eV": -1.8}}, "states_at_the_fermi_level_per_eV_per_atom": 0.49, "mean_states_per_eV_per_atom_in_ranges_from_the_fermi_level": {"−1.5 to 0 eV": 0.044, "−0.3 to 0 eV": 0.22, "0 to 0.3 eV": 0.23, "0 to 1.5 eV": 0.4}, "shares_at_the_fermi_level_percent": {"Cr 3d": 51, "F 2p": 44, "the rest": 4}, "states_at_the_fermi_level_per_eV_per_atom_of_its_element": {"Cr 3d": 1.9, "F 2p": 0.27}}, "structure": {"cell": {"a": 4.725, "b": 4.742, "c": 8.744, "alpha": 101.6, "beta": 91.94, "gamma": 97.87}, "sites": [["K", "1a", 0, 0, 0], ["Cr", "2i", 0.3924, 0.3118, 0.7228], ["F", "2i", 0.1243, 0.4624, 0.8377], ["F", "2i", 0.1763, 0.9745, 0.6912], ["F", "2i", 0.2412, 0.386, 0.5577], ["F", "2i", 0.3349, 0.8336, 0.3772], ["F", "2i", 0.3943, 0.3492, 0.2275], ["F", "2i", 0.4662, 0.7731, 0.1031]], "relaxed_in": "r²SCAN+U+rVV10 (U = 1 eV on Cr)", "starting_structure": "a guess, made by putting other elements into another crystal's structure, and relaxing or resizing it with learned potentials"}, "ground_state": {"method": "r²SCAN+U+rVV10", "program": "our DFT code", "energy_above_hull_meV_per_atom": 12, "magnetic_order": "ferromagnetic", "kind_of_order_is_decided_in_this_method": false}, "notes_on_the_results": {"notes": ["Within 1.5 eV of the Fermi level the density of states, per eV and atom and averaged over about 0.1 eV, is highest (1.03) at +1.15 eV. It stays above half of that from +1.02 to +1.28 eV. Unaveraged, it is under 0.002, as in a gap or a very light band, from about −1.62 to −0.17 eV.", "The remaining notes are on the crystal's structure and ground state.", "The crystal's relaxation began in space group P1 with 15 atoms in the primitive cell, and ended within 0.03 Å of the higher symmetry of space group P-1.", "The magnetic order is undecided, since the lowest states are too close to rank with confidence.", "The electrons with a U may settle in several states, and this is the lowest that a search found in this cell.", "The ground state's Fermi level lies about 0.2 eV above a gap of about 1.4 eV, with 1 electron between them for every 15 atoms.", "The crystal comes out as a metal with its U, which suits insulators: a U favours moments, and an order of charges or orbitals that would open a gap can be missed."]}, "run_times": {"this_property": ["Our DFT code, r²SCAN+U+rVV10 single point with density of states (15 atoms, 256 k-points, 1,568-point k-mesh for the density of states, spin-polarised): 2.5 min on 16 vCPUs (AMD EPYC)."]}}